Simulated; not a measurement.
{"formula": "AgAuGa2S4", "space_group": "I-4", "property": "relaxed structure and formation energy", "method": {"name": "r²SCAN", "program": "dft", "known_error": "On compounds other than oxides and halides in our tests, it missed measured formation enthalpies by 0.06 eV per atom and volumes by 1.6% on average. Its competing phases and elements may have used any of our builds. Put on one zero, their energies agreed within 0.13 meV per atom in nine of ten, but about one magnetic run in fifty ended in another state."}, "notes": ["A learned potential took the relaxation's first steps, and DFT finished it. No distortion of lower symmetry was looked for, except any that an order of spins or orbitals brings, so the crystal may be unstable against one.", "The values with spin–orbit coupling rest on a further run, with no atom moved. All the others leave it out.", "The hull is built from a list of measured and predicted phases of these elements, in the same method. Most of those were relaxed by a learned potential and then loosely by DFT, which in a few left the potential's cell as it was.", "In our tests the cohesive energies of 22 transition metals missed by 0.4 eV per atom on average, and a compound carries its elements' errors in proportion.", "A label such as Ga1 counts that element's sites, in the structure's order.", "The formation energy is relative to fcc Ag, fcc Au, α-Ga and orthorhombic S₈.", "Our list of phases has no other structure of this formula, so none was compared.", "r²SCAN puts Cu's and Ag's filled d levels too high, so such a compound's gap is typically 0.6 to 1.1 eV too narrow, and can close."], "values": {"formation_energy_eV_per_atom": -0.539, "energy_above_hull_meV_per_atom": 53, "cohesive_energy_eV_per_atom": 3.51, "band_gap_eV": 0.93, "gap_is_direct": true, "least_direct_gap_eV": 0.93, "density_g_per_cm3": 5.57, "volume_Å3_per_atom": 21.32, "magnetic_order": "none", "formation_energy_with_spin_orbit_eV_per_atom": -0.533, "band_gap_with_spin_orbit_eV": 0.86, "least_direct_gap_with_spin_orbit_eV": 0.86, "dimensions_of_bonding": 3, "is_polar": false, "nearest_neighbours_Å": {"Ga–S": 2.29, "Au–S": 2.52, "Ag–S": 2.54}, "neighbours": {"Ag": "4 S at 2.54 Å [AgS₄ tetrahedron, angles 106 to 117°]", "Au": "4 S at 2.52 Å [AuS₄ tetrahedron, angles 105 to 118°]", "Ga1": "4 S at 2.29 Å [GaS₄ tetrahedron]", "Ga2": "4 S at 2.29 Å [GaS₄ tetrahedron]", "S": "2 Ga at 2.29 Å, 1 Au at 2.52 Å and 1 Ag at 2.54 Å"}, "shortest_distances_of_other_pairs_Å": {"Ag–Au": 3.87, "Ag–Ga": 3.87, "Au–Ga": 3.87, "Ga–Ga": 3.87}, "lowest_mixture_of_other_formulas": [{"formula": "AgGaS2", "space_group": "I-42d", "share_of_atoms": 0.5, "formation_energy_eV_per_atom": -0.634, "structure_is_from": "the Materials Project"}, {"formula": "Ga2S3", "space_group": "Cc", "share_of_atoms": 0.312, "formation_energy_eV_per_atom": -0.813, "structure_is_from": "the Materials Project"}, {"formula": "Au2S", "space_group": "Pn-3m", "share_of_atoms": 0.188, "formation_energy_eV_per_atom": -0.112, "structure_is_from": "the Materials Project"}], "energy_above_that_mixture_meV_per_atom": 53}, "structure": {"cell": {"a": 5.699, "c": 10.501}, "sites": [["Ag", "2a", 0, 0, 0], ["Au", "2c", 0, 0.5, 0.25], ["Ga", "2b", 0, 0, 0.5], ["Ga", "2d", 0, 0.5, 0.75], ["S", "8g", 0.2142, 0.2479, 0.6261]], "relaxed_in": "r²SCAN", "before_relaxation": {"source": "a calculated one from the Open Quantum Materials Database", "space_group": "I-4", "cell": {"a": 5.726, "c": 10.676}, "sites": [["Ag", "2a", 0, 0, 0], ["Au", "2c", 0, 0.5, 0.25], ["Ga", "2b", 0, 0, 0.5], ["Ga", "2d", 0, 0.5, 0.75], ["S", "8g", 0.2165, 0.2479, 0.6261]]}}, "notes_on_the_results": {"notes": ["Through its 4 S, Ag shares corners with 4 Au and 8 Ga. Through its 4 S, Au shares corners with 4 Ag and 8 Ga. Through its 4 S, each Ga shares corners with 4 Ag, 4 Au and 4 Ga (Ga–S–Ga 116°).", "No moments survive from a start with parallel spins.", "The band gap is direct, at Γ."]}, "run_times": {"relaxation_and_ground_state": ["The learned potential PET-MAD, first guess at the structure, which DFT may not use (8 atoms): 13 s on 4 vCPUs (Intel Xeon).", "r²SCAN single point, 4 runs (8 atoms): from 8 s (75 k-points) to 22 s (256 k-points) on 4 vCPUs (AMD EPYC), summing to 57 s.", "r²SCAN relaxation (8 atoms, 5×5×5 k-mesh, 5 steps): 17 s on 4 vCPUs (AMD EPYC).", "r²SCAN single point with band energies, 2 runs (8 atoms, 128 k-points): 12 s (bands at 3 k-points) and 50 s (bands at 126 k-points) on 4 vCPUs (AMD EPYC).", "r²SCAN+SOC single point with band energies (8 atoms, 75 k-points, bands at 9 k-points): 21 s on 4 vCPUs (AMD EPYC).", "Together these used 11 vCPU-minutes."]}}